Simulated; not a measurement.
{"formula": "NaCdAlCl6", "space_group": "P312", "property": "orbital make-up of the electronic states", "method": {"name": "r²SCAN+rVV10, with Löwdin's projections of the states", "program": "our DFT code", "known_error": "In our tests on 61 crystals, our DFT code and VASP agreed within 0.05 eV on a centre and 1 point on a share nine times in ten, but another choice of orbitals often changes a share by 10 to 60% of itself, and typically moves a centre by 0.1 eV, or by 0.3 for an early metal's d and 0.7 for a metal's p."}, "notes": ["Our DFT code projects the states on free atoms' orbitals, made orthogonal by Löwdin's method, and our own script averages over energy, so counts and shares are approximate.", "A shell's centre is the mean energy of the middle 80% of its filled states, over all its element's atoms, and its marks are the means around their 10% and 90% points. Its count includes its share of the bonds, so a formally empty shell has one too.", "In our tests against measurement (in arXiv:1505.05245 and arXiv:2007.11150), r²SCAN put the d states of Zn and Cd 1.6 to 3.2 eV too high.", "Energies are from the valence-band top, and states are counted down to −17 eV. A shell may have gaps between its marks, so its centre is a mean and needn't be a level. Weight in a distant band can pull a mark far out, and the centre too.", "The shares of the highest filled and the lowest empty state are means over any states that are degenerate with them. Those within 0.3 eV can differ, since a flatter band nearby can outweigh that state.", "The remaining notes are on the crystal's structure and ground state.", "The gap of a halide in r²SCAN+rVV10 is typically 25 to 35% too narrow, by our tests."], "caution": "Some of these results are doubtful; see the notes after them.", "values": {"filled_shells": {"Cd 4d": {"electrons_per_atom": 10.0, "centre_eV": -6.42, "lower_mark_eV": -6.5, "upper_mark_eV": -5.7}, "Al 3p": {"electrons_per_atom": 1.5, "centre_eV": null, "lower_mark_eV": null, "upper_mark_eV": -2.6}, "Cl 3p": {"electrons_per_atom": 5.6, "centre_eV": -1.53, "lower_mark_eV": -3.6, "upper_mark_eV": -0.2}}, "shares_within_0.3_eV_of_the_valence_band_top_percent": {"Cl 3p": 97, "Cd 4d": 3, "the rest": 1}, "shares_within_0.3_eV_of_the_conduction_band_bottom_percent": {"Cl 3p": 14, "the rest": 86}, "shares_of_the_highest_filled_state_percent": {"Cl 3p": 95, "Cd 4d": 4}, "shares_of_the_lowest_empty_state_percent": {"Cl 3p": 10, "the rest": 90}}, "structure": {"cell": {"a": 6.39, "c": 5.958}, "sites": [["Na", "1a", 0, 0, 0], ["Cd", "1d", "1/3", "2/3", 0.5], ["Al", "1f", "2/3", "1/3", 0.5], ["Cl", "6l", 0.374, 0.0328, 0.7296]], "relaxed_in": "r²SCAN+rVV10", "starting_structure": "a calculated one from the Alexandria database"}, "ground_state": {"method": "r²SCAN+rVV10", "program": "our DFT code", "energy_above_hull_meV_per_atom": 31, "magnetic_order": "none"}, "notes_on_the_results": {"notes": ["Part of Al 3p lies far down, among the s bands, which pull its lower mark down to −14.0 eV, and can pull its centre too, which comes out at −8.14 eV, so neither is given as a value.", "The rest of the states lies in shells that aren't named, such as most elements' outer s, or in no orbital, as between the atoms. At the conduction-band bottom it is so large that the named shells are a poor description. Most metals' empty p shells aren't projected on, so their neighbours' counts and shares take in part of that weight."]}, "run_times": {"this_property": ["Our DFT code, r²SCAN+rVV10 single point with density of states (9 atoms, 5×5×5 k-mesh, 10×10×10 k-mesh for the density of states): 25 s on 16 vCPUs (Intel Xeon)."]}}